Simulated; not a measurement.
{"formula": "MgCr4S8", "space_group": "R3m", "property": "band gap", "method": {"name": "HSE06, without phonons or spin–orbit coupling", "program": "dft", "known_error": "In our tests HSE06 and r²SCAN disagreed on which magnets are half-metals, as on Co₂MnSi and Co₂FeSi, and we have no test of one spin's gap against measurement."}, "notes": ["HSE06 exaggerates a metal's splitting of the spins, and can make a half-metal of one that really has no such gap, or no moments.", "The calculation keeps the crystal's symmetry, so it could miss a gap that needs orbitals or charges to order, or atoms to pair.", "The remaining notes are on the crystal's structure and ground state.", "Without a U, r²SCAN can turn an insulating sulfide or selenide with moments into a metal, as r²SCAN did GaV₄S₈ in our tests, though most such metals had no gap in HSE06 either.", "r²SCAN can give a metal moments that are too large, or that the real one lacks, and can choose the wrong order."], "caution": "The crystal's structure or ground state is in some doubt; see the notes after the results.", "values": {"band_gap_eV": 0.0, "gap_of_one_spin_eV": 2.4}, "structure": {"cell": {"a": 6.935, "c": 17.143}, "sites": [["Mg", "3a", 0, 0, 0], ["Cr", "3a", 0, 0, 0.4985], ["Cr", "9b", 0.1726, 0.8274, 0.3341], ["S", "3a", 0, 0, 0.2654], ["S", "3a", 0, 0, 0.7484], ["S", "9b", 0.1573, 0.8427, 0.585], ["S", "9b", 0.175, 0.825, 0.0809]], "relaxed_in": "r²SCAN", "starting_structure": "a calculated one from the Materials Project"}, "ground_state": {"method": "r²SCAN", "program": "dft", "energy_above_hull_meV_per_atom": 94, "band_gap_eV": 0.0, "magnetic_order": "ferromagnetic"}, "notes_on_the_results": {"notes": ["The valence and conduction bands overlap, by at least 0.59 eV.", "It is a half-metal in HSE06: the minority spin has a gap of 2.40 eV, with the Fermi level about 0.2 eV above the gap's lower edge.", "In r²SCAN it is a half-metal too.", "The remaining notes are on the crystal's structure and ground state.", "Another structure of this formula, one from the Materials Project in space group F-43m, lies 13 meV per atom below the crystal."]}, "run_times": {"this_property": ["HSE06 single point with band energies, 2 runs (13 atoms, 4×4×4 k-mesh, bands at 5 k-points, spin-polarised): 85 s to 2.0 min each on 16 vCPUs (AMD EPYC).", "PBEsol+U single point, 6 runs (13 atoms, 16 k-points, spin-polarised): 8 to 19 s each on 4 vCPUs (AMD EPYC), summing to 90 s.", "PBEsol+U search for the lowest filling of the orbitals (13 atoms, 16 k-points, spin-polarised, light settings): 8 s on 4 vCPUs (AMD EPYC).", "Together these used 61 vCPU-minutes."]}}